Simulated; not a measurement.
{"formula": "BaMgAg", "space_group": "P-62m", "property": "orbital make-up of the electronic states", "method": {"name": "r²SCAN, with Löwdin's projections of the states", "program": "our DFT code", "known_error": "In our tests on 61 crystals, our DFT code and VASP agreed within 0.05 eV on a centre and 1 point on a share nine times in ten, but another choice of orbitals often changes a share by 10 to 60% of itself, and typically moves a centre by 0.1 eV, or by 0.3 for an early metal's d and 0.7 for a metal's p."}, "notes": ["Our DFT code projects the states on free atoms' orbitals, made orthogonal by Löwdin's method, and our own script averages over energy, so counts and shares are approximate.", "A shell's centre is the mean energy of the middle 80% of its filled states, over all its element's atoms, and its marks are the means around their 10% and 90% points. Its count includes its share of the bonds, so a formally empty shell has one too.", "Energies are from the Fermi level, and states are counted down to −12 eV, or −17 for Ba 5p. A shell may have gaps between its marks, so its centre is a mean and needn't be a level. Weight in a distant band can pull a mark far out, and the centre too.", "Densities of states are of both spins, and are converged to about 5%, except beside narrow peaks and in dips. Those at the Fermi level are averaged over about 0.1 eV, so beside a steep edge they take in its tail.", "The empty d shell of Ba is projected on for the shares, and not for the counts.", "The d shell of Ba is wide enough to take in part of the neighbours' states, so its weight at the Fermi level can be too high.", "These states are calculated without spin–orbit coupling, which would split Ba 5p."], "caution": "Some of these results are doubtful; see the notes after them.", "values": {"filled_shells": {"Ba 5p": {"electrons_per_atom": 6.0, "centre_eV": -14.13, "lower_mark_eV": -14.3, "upper_mark_eV": -14.0}, "Ag 4d": {"electrons_per_atom": 9.9, "centre_eV": -5.01, "lower_mark_eV": -5.2, "upper_mark_eV": -4.9}}, "states_at_the_fermi_level_per_eV_per_atom": 0.8, "mean_states_per_eV_per_atom_in_ranges_from_the_fermi_level": {"−1.5 to 0 eV": 0.42, "−0.3 to 0 eV": 0.67, "0 to 0.3 eV": 0.72, "0 to 1.5 eV": 0.72}, "shares_at_the_fermi_level_percent": {"Ba 5d": 56, "Ag 4d": 1, "the rest": 42}, "states_at_the_fermi_level_per_eV_per_atom_of_its_element": {"Ba 5d": 1.35, "Ag 4d": 0.033}}, "structure": {"cell": {"a": 8.41, "c": 4.584}, "sites": [["Ba", "3f", 0.4184, 0, 0], ["Mg", "3g", 0.7792, 0, 0.5], ["Ag", "1a", 0, 0, 0], ["Ag", "2d", "1/3", "2/3", 0.5]], "relaxed_in": "r²SCAN", "starting_structure": "a calculated one from the Alexandria database"}, "ground_state": {"method": "r²SCAN", "program": "our DFT code", "energy_above_hull_meV_per_atom": 23, "magnetic_order": "none"}, "notes_on_the_results": {"notes": ["Within 1.5 eV of the Fermi level the density of states, per eV and atom and averaged over about 0.1 eV, is highest (0.91) at +0.50 eV. Within 1.5 eV of the Fermi level it is lowest (0.22) at −0.85 eV.", "The rest of the states lies in shells that aren't named, such as most elements' outer s, or in no orbital, as between the atoms. At the Fermi level it is so large that the named shells are a poor description. Most metals' empty p shells aren't projected on, so their neighbours' counts and shares take in part of that weight.", "The remaining notes are on the crystal's structure and ground state.", "Another structure of this formula, one from OQMD in space group Pnma, lies 6 meV per atom below the crystal."]}, "run_times": {"this_property": ["Our DFT code, r²SCAN single point with density of states, 2 runs (9 atoms, 200 k-points, 1,134-point k-mesh for the density of states): 25 to 26 s each on 16 vCPUs (AMD EPYC).", "Of these, the runs added for the analysis of the shells (methods run: r²SCAN) used 6.9 vCPU-minutes.", "Of these, the runs added for the analysis of the Fermi level (methods run: r²SCAN) used 6.7 vCPU-minutes.", "A calculation may also rest on runs that weren't added for it."]}}